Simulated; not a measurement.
{"formula": "ScCu4Ag", "space_group": "F-43m", "property": "relaxed structure and formation energy", "method": {"name": "r²SCAN", "program": "dft", "known_error": "On alloys and other crystals with few anions or none in our tests, it missed measured formation enthalpies by 0.05 eV per atom and volumes by 1.5% on average. Its competing phases and elements may have used one too. Put on one zero, their energies agreed within 0.13 meV per atom in nine of ten, but about one magnetic run in fifty ended in another state."}, "notes": ["A learned potential took the relaxation's first steps, and DFT finished it. No distortion of lower symmetry was looked for, except any that an order of spins or orbitals brings, so the crystal may be unstable against one.", "The hull is built from a list of measured and predicted phases of these elements, in the same method. Most of those were relaxed by a learned potential and then loosely by DFT, which in a few left the potential's cell as it was.", "In our tests the cohesive energies of 22 transition metals missed by 0.4 eV per atom on average, and a compound carries its elements' errors in proportion.", "The states at the Fermi level are averaged over about 0.1 eV.", "The formation energy is relative to hcp Sc (ferromagnetic in r²SCAN, unlike the real metal; the moments lower that metal by about 40 meV per Sc atom), fcc Cu and fcc Ag.", "Our list of phases has no other structure of this formula, so none was compared."], "structure": {"cell": {"a": 6.929}, "sites": [["Sc", "4a", 0, 0, 0], ["Cu", "16e", 0.6246, 0.6246, 0.6246], ["Ag", "4c", 0.25, 0.25, 0.25]], "relaxed_in": "r²SCAN", "before_relaxation": {"source": "a calculated one from the Alexandria database", "space_group": "F-43m", "cell": {"a": 7.013}, "sites": [["Sc", "4a", 0, 0, 0], ["Cu", "16e", 0.6247, 0.6247, 0.6247], ["Ag", "4c", 0.25, 0.25, 0.25]]}}, "values": {"formation_energy_eV_per_atom": -0.209, "energy_above_hull_meV_per_atom": 0, "cohesive_energy_eV_per_atom": 3.95, "band_gap_eV": 0.0, "states_at_fermi_level_per_eV_per_atom": 0.59, "unenhanced_sommerfeld_coefficient_mJ_per_K2_per_mol_of_atoms": 1.39, "density_g_per_cm3": 8.13, "volume_Å3_per_atom": 13.86, "magnetic_order": "none", "dimensions_of_bonding": 3, "is_polar": false, "nearest_neighbours_Å": {"Cu–Cu": 2.44, "Cu–Ag": 2.87, "Sc–Cu": 2.87}, "neighbours": {"Sc": "12 Cu at 2.87 Å and 4 Ag at 3.00 Å", "Cu": "6 Cu (3 at 2.44 and 3 at 2.46 Å), 3 Ag at 2.87 Å and 3 Sc at 2.87 Å [icosahedron]", "Ag": "12 Cu at 2.87 Å and 4 Sc at 3.00 Å"}, "lowest_mixture_of_other_formulas": [{"formula": "Sc2Cu7", "space_group": "C2/m", "share_of_atoms": 0.5, "formation_energy_eV_per_atom": -0.219, "structure_is_from": "our own calculations"}, {"formula": "ScCu5", "space_group": "F-43m", "share_of_atoms": 0.333, "formation_energy_eV_per_atom": -0.166, "structure_is_by_analogy": true}, {"formula": "Ag", "share_of_atoms": 0.167}], "energy_above_that_mixture_meV_per_atom": -44}, "notes_on_the_results": {"notes": ["The relaxed crystal is itself among the listed phases, one from Alexandria.", "No lower state came from starting with parallel or opposed spins."]}, "run_times": {"relaxation_and_ground_state": ["The learned potential PET-MAD, first guess at the structure, which DFT may not use (6 atoms): 8 s on 4 vCPUs (Intel Xeon).", "r²SCAN single point, 10 runs: from 7 s (6 atoms, 7×7×7 k-mesh, light settings) to 32 s (12 atoms, 256 k-points, spin-polarised, light settings) on 4 vCPUs (AMD EPYC), summing to 2.2 min.", "r²SCAN relaxation (6 atoms, 8×8×8 k-mesh, 5 steps): 12 s on 4 vCPUs (AMD EPYC).", "r²SCAN single point with band energies (6 atoms, 8×8×8 k-mesh, bands at 108 k-points): 16 s on 4 vCPUs (AMD EPYC).", "Together these used 11 vCPU-minutes."]}}